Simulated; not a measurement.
{"formula": "Rb2Np2S5", "space_group": "Cmce", "property": "relaxed structure and formation energy", "method": {"name": "r²SCAN+rVV10", "program": "dft", "known_error": "On compounds of Pa to Cm in our tests, with or without rVV10, it missed over 50 measured formation enthalpies by 0.07 to 0.08 eV per atom and 147 volumes by 2.2% on average."}, "notes": ["A learned potential took the relaxation's first steps, and DFT finished it. No distortion of lower symmetry was looked for, except any that an order of spins or orbitals brings, so the crystal may be unstable against one.", "The values with spin–orbit coupling rest on a further run, with no atom moved and the spins started along c. All the others leave it out. With Pa to Cm we haven't tested the coupling's effect on the formation energy against measurement, and it can differ much between functionals and between programs.", "The hull is built from a list of measured and predicted phases of these elements, in the same method. Most of those were relaxed by a learned potential and then loosely by DFT, which in a few left the potential's cell as it was.", "In our tests the cohesive energies of Th to Cm missed by up to 1 eV per atom.", "A label such as S1 counts that element's sites, in the structure's order.", "The formation energy is relative to bcc Rb, α-Np and orthorhombic S₈.", "Our list of phases has no other structure of this formula, so none was compared.", "A partly filled 5f shell has several states in r²SCAN, and a calculation can end in one that is up to 0.1 eV per atom above the lowest, with another gap and another ranking of the magnetic orders.", "The moments on neptunium are the spins alone, without the orbital moment, which opposes the spin and is usually as large or larger. The real moments on neptunium, and their order, may be quite different, or they may vanish.", "Neptunium has no stable isotope, so this crystal is radioactive.", "r²SCAN+rVV10 can give a metal moments that are too large, or that the real one lacks, and can choose the wrong order."], "caution": "Some of these results are doubtful; see the notes after them.", "structure": {"cell": {"a": 15.782, "b": 7.658, "c": 7.662}, "sites": [["Rb", "8d", 0.2076, 0, 0], ["Np", "8f", 0, 0.1617, 0.3381], ["S", "4a", 0, 0, 0], ["S", "16g", 0.107, 0.1441, 0.6439]], "relaxed_in": "r²SCAN+rVV10", "before_relaxation": {"source": "a calculated one from the Open Quantum Materials Database", "space_group": "Cmce", "cell": {"a": 16.111, "b": 7.577, "c": 7.583}, "sites": [["Rb", "8d", 0.2065, 0, 0], ["Np", "8f", 0, 0.1638, 0.3362], ["S", "4a", 0, 0, 0], ["S", "16g", 0.1054, 0.144, 0.6438]]}}, "values": {"formation_energy_eV_per_atom": -1.739, "energy_above_hull_meV_per_atom": 38, "cohesive_energy_eV_per_atom": 4.73, "band_gap_eV": 0.0, "states_at_fermi_level_per_eV_per_atom": 0.04, "unenhanced_sommerfeld_coefficient_mJ_per_K2_per_mol_of_atoms": 0.08, "density_g_per_cm3": 5.78, "volume_Å3_per_atom": 25.72, "magnetic_order": "ferromagnetic", "kind_of_order_is_decided_in_this_method": false, "net_moment_μB_per_formula_unit": 6.0, "formation_energy_with_spin_orbit_eV_per_atom": -1.733, "band_gap_with_spin_orbit_eV": 0.0, "states_at_fermi_level_with_spin_orbit_per_eV_per_atom": 0.04, "dimensions_of_bonding": 3, "is_polar": false, "nearest_neighbours_Å": {"Np–S": 2.7, "Rb–S": 3.28}, "neighbours": {"Rb": "7 S (1 at 3.28, 2 at 3.32 and 4 at 3.34 Å)", "Np": "8 S (2 at 2.70, 2 at 2.87 and 4 at 2.89 Å) and 1 Np at 3.51 Å", "S1": "4 Np at 2.87 Å and 2 Rb at 3.28 Å", "S2": "3 Np (1 at 2.70 and 2 at 2.89 Å) and 3 Rb (1 at 3.32 and 2 at 3.34 Å)"}, "lowest_mixture_of_other_formulas": [{"formula": "Rb2NpS3", "space_group": "C2/m", "share_of_atoms": 0.611, "formation_energy_eV_per_atom": -1.73, "structure_is_from": "Alexandria"}, {"formula": "Np3S5", "space_group": "Pnma", "share_of_atoms": 0.222, "formation_energy_eV_per_atom": -2.07, "structure_is_from": "the Materials Project"}, {"formula": "RbNp2S6", "space_group": "Immm", "share_of_atoms": 0.167, "formation_energy_eV_per_atom": -1.56, "structure_is_from": "OQMD"}], "energy_above_that_mixture_meV_per_atom": 38}, "notes_on_the_results": {"notes": ["The states at the Fermi level are averaged over about 0.1 eV. Its bands overlap so little that this average may be what gives it most of them, so they and the Sommerfeld coefficient are only rough.", "Through its 8 S, Np shares faces with 5 Np, and corners with 2 Np. That count leaves out Rb.", "The relaxed crystal is itself among the listed phases, one from OQMD.", "The magnetic order is undecided, since the lowest states are too close to rank with confidence.", "Any gap is under 0.05 eV, as the valence and conduction bands touch or nearly do. They are at most 0.01 eV apart. r²SCAN puts the filled 5f levels of neptunium too high and the empty ones too low, which can close a gap, and then makes its magnetic order unreliable.", "With spin–orbit coupling any gap is at most 0.01 eV.", "Its bands, in r²SCAN+rVV10, touch or overlap only slightly, and that functional can close a real gap."]}, "run_times": {"relaxation_and_ground_state": ["The learned potential PET-OMat, first guess at the structure, which DFT may not use (18 atoms): 7 s on 4 vCPUs (Intel Xeon).", "r²SCAN+rVV10 single point (18 atoms, 3×3×3 k-mesh, spin-polarised): 2.5 min on 4 vCPUs (Intel Xeon).", "r²SCAN+rVV10 single point, 18 runs: from 23 s (18 atoms, 90 k-points, spin-polarised, light settings) to 4.6 min (36 atoms, 48 k-points, spin-polarised, light settings) on 16 vCPUs, summing to 30 min.", "r²SCAN+rVV10 single point (72 atoms, 64 k-points, spin-polarised, light settings): 11 min on 32 vCPUs (Intel Xeon).", "r²SCAN+rVV10 relaxation (18 atoms, 90 k-points, spin-polarised, 7 steps): 3.6 min on 16 vCPUs (AMD EPYC).", "r²SCAN+rVV10 single point with band energies, 3 runs (18 atoms, 200 k-points, spin-polarised): from 66 s (bands at 8 k-points) to 2.6 min (bands at 122 k-points) on 16 vCPUs, summing to 5.0 min.", "r²SCAN+rVV10 single point with density of states (18 atoms, 48 k-points, 384-point k-mesh for the density of states, spin-polarised): 44 s on 16 vCPUs (AMD EPYC).", "r²SCAN+rVV10+SOC single point with density of states (18 atoms, 48 k-points, 384-point k-mesh for the density of states): 6.3 min on 16 vCPUs (AMD EPYC).", "r²SCAN+rVV10+SOC single point with band energies (18 atoms, 48 k-points, bands at 19 k-points): 5.3 min on 16 vCPUs (AMD EPYC).", "Together these used 20 vCPU-hours."]}}